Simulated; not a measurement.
{"formula": "Cu2Al2TeSe3", "space_group": "C2", "property": "point defect", "of": {"defect": "N on Se's site", "site": ["Se", "2b", 0, 0.7636, 0.5]}, "method": {"name": "r²SCAN supercell at one k-point, searched from several starting structures in PBEsol, corrected for its size, and set against HSE06's band edges", "program": "VASP 6.6.1, with our DFT code for the band edges and the permittivity, and pydefect 0.10.1 for the correction", "known_error": "Twenty-four acceptors' levels were 0.26 eV from measured ones on average, and mostly too deep; formation energies were 0.5 eV off for Schottky and Frenkel pairs, nearly all in halides, and a like calculation of neutral oxygen vacancies was 0.8 eV off."}, "notes": ["N₂ is taken as no richer than at 1000 K and 1 bar, and all else is at 0 K.", "Only the nearest neighbours are listed, so longer bonds may be left out.", "The remaining notes are on the crystal's structure and ground state.", "r²SCAN puts Cu's and Ag's filled d levels too high, so such a compound's gap is typically 0.6 to 1.1 eV too narrow, and can close."], "caution": "Some of these results are doubtful; see the notes after them.", "values": {"host_band_gap_eV": 2.09, "stable_charges": [0, -1], "transition_levels": [{"charges": "0/-1", "above_valence_band_eV": 0.08, "below_conduction_band_eV": 2.01, "kind": "shallow acceptor"}], "formation_energy_with_fermi_level_at_valence_band_top_eV": {"0": 2.9, "-1": 2.98}, "formation_energy_with_fermi_level_in_mid_gap_eV": 1.93, "growth_for_these_energies": {"favours_the_defect": "most", "chemical_potentials_from_elements_at_0_K_eV": {"N": -1.79, "Se": -0.7}, "in_equilibrium_with": ["the phases into which the crystal would decompose, in its place", "solid CuAlSe₂ from the Materials Project", "solid CuAlTe₂ from the Materials Project", "solid AlN from the Materials Project", "solid CuTe from our own calculations"]}}, "structure": {"cell": {"a": 12.59, "b": 5.707, "c": 5.71, "beta": 116.33}, "sites": [["Cu", "4c", 0.1308, 0, 0.8678], ["Al", "4c", 0.1294, 0.5241, 0.3908], ["Te", "2a", 0, 0.2559, 0], ["Se", "2b", 0, 0.7636, 0.5], ["Se", "4c", 0.25, 0.2647, 0.746]], "relaxed_in": "r²SCAN", "starting_structure": "a calculated one from the Open Quantum Materials Database"}, "ground_state": {"method": "r²SCAN", "program": "our DFT code", "energy_above_hull_meV_per_atom": 16, "magnetic_order": "none"}, "notes_on_the_results": {"notes": ["Charges from +1 to −1 were calculated, in a supercell of 48 atoms whose images lie 10.7 Å apart. There, at one mean-value k-point, away from Γ, VASP relaxed ten defect structures with PBEsol, and then, with r²SCAN, the best at each charge that the defect held. A relaxation stops, often at its first step in the second functional, once it is predicted to gain under 4 meV more in the first or 8 meV in the second, and that gain is counted. One that runs out of steps may have up to 50 meV left. The size correction (after Kumagai and Oba) uses a static permittivity of 9.1 to 9.6 by axis. Of two sites it is on the one that is lowest at a charge of −1, by 0.14 eV in PBEsol. Its other charges were started only there, and on another site its levels may differ.", "Aligned by the mean electrostatic potential, HSE06's valence-band top lies 0.64 eV below r²SCAN's, and its conduction-band bottom 0.06 eV above r²SCAN's, whose gap is 1.39 eV with the supercell's settings. These values leave out spin–orbit coupling, which narrows the ground state's gap by 0.04 eV. Unless it is said below, a deep level stays put while those edges move, so its depth changes by that edge's shift.", "The level (0/−1) is shallow: no deeper state of its hole was found by a search that began in PBEsol, and a hydrogen-like model with a calculated band mass of 0.53 free-electron masses binds it by roughly 0.083 eV.", "At a charge of −1, it has 2 Al at 1.82 Å and 2 Cu at 1.99 Å, where Se had 2 Al at 2.41 Å and 2 Cu at 2.42 Å, and lies 0.3 Å off the site, and 2 Cu atoms have moved 0.6 to 0.8 Å towards the defect's site.", "These energies put the crystal 16 meV per atom above its competing phases of other formulas, which is within the functional's error, so it is taken as level with them, which narrows the chemical potentials' range or fixes them.", "These numbers aren't settled, and are only for information. With the Fermi level at the valence-band top, the formation energy came out at 6.80 eV at a charge of +1."]}, "run_times": {"this_property": ["Our DFT code, r²SCAN single point (8 atoms, 48 k-points): 7 s on 4 vCPUs (Intel Xeon 6975P-C).", "Our DFT code, HSE06 single point with band energies (8 atoms, 75 k-points, bands at 2 k-points): 97 s on 16 vCPUs (AMD EPYC).", "Our DFT code, r²SCAN single point with band energies (8 atoms, 5×5×5 k-mesh, bands at 4 k-points): 20 s on 4 vCPUs (AMD EPYC).", "Our DFT code, r²SCAN DFPT Γ-point phonons, permittivity and Born charges with their ground state (8 atoms, 128 k-points, further k-points of its own for the field's response): 79 s on 16 vCPUs (AMD EPYC).", "pydefect, finite-size charge corrections, 9 runs: 2 to 3 s each on 4 vCPUs (AMD EPYC), summing to 21 s.", "Its runs, timed or not, include those on the perfect crystal, and any on an element, but not those behind its hull of competing phases."]}}